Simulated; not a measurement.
{"formula": "CaBr2·6H2O", "space_group": "P321", "property": "point defect", "of": {"defect": "Se on Br's site"}, "method": {"name": "HSE06 supercell at one k-point, with the atoms held where r²SCAN+rVV10 left them after a search in PBEsol, and corrected for its size", "program": "VASP 6.6.1, with our DFT code for the band gap and the permittivities, and pydefect 0.10.1 for the correction"}, "notes": ["Charges from +1 to −1 were calculated, in a supercell of 126 atoms whose images lie 11.2 Å apart. There, at one mean-value k-point, away from Γ, VASP relaxed ten defect structures with PBEsol, and then, with r²SCAN+rVV10, the best at each charge that the defect held. A relaxation stops, often at its first step in the second functional, once it is predicted to gain under 4 meV more in the first or 8 meV in the second, and that gain is counted. One that runs out of steps may have up to 50 meV left. The size correction (after Kumagai and Oba) uses a static permittivity of 5.4 to 9.3 by axis.", "Only the nearest neighbours are listed, so longer bonds may be left out.", "The remaining notes are on the crystal's structure and ground state.", "The gap in r²SCAN+rVV10 is typically 20 to 30% too narrow, by our tests."], "caution": "Some of these results are doubtful; see the notes after them.", "values": {"host_band_gap_eV": 5.37, "stable_charges": [1, 0, -1], "transition_levels": [{"charges": "+1/0", "above_valence_band_eV": 1.75, "below_conduction_band_eV": 3.62}, {"charges": "0/-1", "above_valence_band_eV": 2.32, "below_conduction_band_eV": 3.05}]}, "structure": {"cell": {"a": 8.053, "c": 3.903}, "sites": [["Ca", "1a", 0, 0, 0], ["O", "3e", 0.3015, 0, 0], ["O", "3f", 0.7952, 0, 0.5], ["H", "6g", 0.0968, 0.4229, 0.0984], ["H", "6g", 0.1097, 0.7759, 0.5286], ["Br", "2d", "1/3", "2/3", 0.4447]], "relaxed_in": "r²SCAN+rVV10", "starting_structure": "a measured one from the Crystallography Open Database"}, "ground_state": {"method": "r²SCAN+rVV10", "program": "our DFT code", "energy_above_hull_meV_per_atom": 0, "magnetic_order": "none"}, "notes_on_the_results": {"notes": ["VASP then ran HSE06 on three of the defect's structures and on the perfect cell, with the atoms held. Those are the states that were stable in r²SCAN or might become so, and the hybrid hasn't tested any other charge. The valence-band top is the perfect cell's highest level, moved by r²SCAN's step from its k-point to the true top, and the gap of 5.4 eV is HSE06's by our DFT code.", "As the Fermi level rises through the gap, the defect's charge goes from +1 to 0, then −1. (+1/0) lies 1.75 eV above the valence-band top and 3.62 eV below the conduction-band bottom. (0/−1) lies 2.32 eV above the valence-band top and 3.05 eV below the conduction-band bottom.", "Counting from the valence-band top, the study from r²SCAN+rVV10's energies, in the same gap, has (+1/0) at 1.49 eV; (0/−1) at 2.24 eV.", "At a charge of −1, it has 9 H at 2.26 to 2.43 Å, where Br had 6 H at 2.36 to 2.39 Å, and 3 H atoms have moved 0.8 Å towards the defect's site. At a charge of 0, with one unpaired electron and 85% of the atoms' spin on one Se, it has 6 H at 2.34 to 2.39 Å, where Br had 6 H at 2.36 to 2.39 Å. At a charge of +1, it has 6 H at 2.36 to 2.46 Å and 2 Br at 2.57 to 2.80 Å, where Br had 6 H at 2.36 to 2.39 Å, and lies 0.4 Å off the site, and one Br atom has moved 1.7 Å towards the defect's site.", "At a charge of +1 at least one starting structure didn't settle, or rearranged the whole cell, and is left out.", "HSE06 often makes so wide a gap too narrow, by a few tenths of an eV or, in the widest, by over 2 eV, so levels may lie further from one edge or both than is given, and one just inside the true gap may be missed.", "The remaining notes are on the crystal's structure and ground state.", "Its volume ends 5% smaller than in the measured structure from which it began. The calculation leaves out thermal and zero-point expansion."], "on_the_method": {"known_error": "Only two deep acceptors' levels were checked, which were 0.06 and 0.13 eV deeper than measured."}}, "run_times": {"this_property": ["Our DFT code, r²SCAN single point, 2 runs (21 atoms): 8 s (45 k-points) and 10 s (250 k-points) on 4 vCPUs (AMD EPYC).", "Our DFT code, r²SCAN single point with band energies (21 atoms, 45 k-points, bands at 71 k-points): 7 s on 16 vCPUs (AMD EPYC).", "Our DFT code, r²SCAN single point with band energies (21 atoms, 45 k-points, bands at 4 k-points): 9 s on 4 vCPUs (AMD EPYC).", "Our DFT code, HSE06 single point (21 atoms, 36 k-points): 20 s on 16 vCPUs (Intel Xeon).", "Our DFT code, r²SCAN single point with band energies (21 atoms, 128 k-points, bands at 4 k-points): 12 s on 4 vCPUs (AMD EPYC).", "Our DFT code, r²SCAN DFPT Γ-point phonons, permittivity and Born charges with their ground state (21 atoms, 45 k-points, further k-points of its own for the field's response): 29 s on 16 vCPUs (AMD EPYC).", "pydefect, finite-size charge corrections, 12 runs: 2 to 4 s each on 4 vCPUs, summing to 31 s.", "Its runs, timed or not, include those on the perfect crystal, and the semilocal search for the defect's structures."]}}